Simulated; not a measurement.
{"formula": "Rb3ZnBr5", "space_group": "Pnma", "property": "spin–orbit splittings at the band edges", "method": {"name": "r²SCAN with spin–orbit coupling", "program": "dft", "known_error": "In our tests on 11 semiconductors with no atom heavier than tellurium, r²SCAN's split-off energies were typically 5% under the measured ones (in Carrier and Wei, arXiv:cond-mat/0403409), while its gaps are usually too narrow, and its spin splittings have had only one test against measurement (Sakano et al., arXiv:1205.3005)."}, "notes": ["The bands, and so the gap, were made self-consistent with spin–orbit coupling, with no atom moved.", "The crystal has an inversion, which with time reversal keeps every level twofold, so no band's spins are split.", "The remaining notes are on the crystal's structure and ground state.", "The gap of a halide in r²SCAN+rVV10 is typically 25 to 35% too narrow, by our tests."], "values": {"r²SCAN_gap_without_the_coupling_eV": 4.37, "r²SCAN_gap_with_the_coupling_eV": 4.26, "valence_top_at": "Γ", "conduction_bottom_at": "Γ", "valence_spin_splitting_meV": 0, "valence_spin_splitting_coefficient_α_eV_Å": 0, "conduction_spin_splitting_meV": 0, "conduction_spin_splitting_coefficient_α_eV_Å": 0}, "structure": {"cell": {"a": 8.946, "b": 10.442, "c": 13.182}, "sites": [["Rb", "4c", 0.0844, 0.25, 0.0473], ["Rb", "8d", 0.0825, 0.0168, 0.3281], ["Zn", "4c", 0.1898, 0.25, 0.607], ["Br", "4c", 0.1339, 0.25, 0.7849], ["Br", "4c", 0.3299, 0.25, 0.2658], ["Br", "4c", 0.4614, 0.25, 0.9904], ["Br", "8d", 0.1874, 0.5547, 0.0632]], "relaxed_in": "r²SCAN+rVV10", "starting_structure": "a calculated one from the Materials Project"}, "ground_state": {"method": "r²SCAN+rVV10", "program": "dft", "energy_above_hull_meV_per_atom": 0, "magnetic_order": "none"}, "notes_on_the_results": {"notes": ["Without the coupling, neither edge is a threefold level that lies clear of the other bands, so no split-off energy is given."]}, "run_times": {"this_property": ["r²SCAN single point (36 atoms, 8 k-points): 25 s on 4 vCPUs (AMD EPYC).", "r²SCAN single point (36 atoms, 36 k-points): 18 s on 16 vCPUs (AMD EPYC).", "r²SCAN single point with band energies, 2 runs (36 atoms, 8 k-points): 13 s (bands at 4 k-points) and 41 s (bands at 46 k-points) on 16 vCPUs (AMD EPYC).", "r²SCAN+SOC single point with band energies (36 atoms, 8 k-points, with a search for the band edges over many further k-points): 42 s on 16 vCPUs (AMD EPYC).", "Together these used 32 vCPU-minutes."]}}